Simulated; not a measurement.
{"formula": "BrF3", "space_group": "Cmc2_1", "property": "effective masses", "method": {"name": "r²SCAN+rVV10 without spin–orbit coupling or phonons, as the bare bands' conductivity masses, averaged over each edge's carriers at 300 K", "program": "The DFT code and BoltzTraP2 26.3.1", "known_error": "In our tests against HSE06 with spin–orbit coupling, r²SCAN's mean masses were 8% off for the electrons of 12 semiconductors and 13% off for the holes of nine, which were mostly too light."}, "notes": ["A carrier's mass is the harmonic mean over directions.", "The distance to the next band is the least at one k-point, among the states within 0.1 eV of the edge.", "Coordinates of k are in the reciprocal axes of the conventional cell.", "The remaining notes are on the crystal's structure and ground state.", "The gap of a halide in r²SCAN+rVV10 is typically 25 to 35% too narrow, by our tests."], "structure": {"cell": {"a": 5.159, "b": 7.319, "c": 6.318}, "sites": [["Br", "4a", 0, 0.1582, 0], ["F", "4a", 0, 0.0805, 0.6562], ["F", "4a", 0, 0.2569, 0.2541], ["F", "4a", 0, 0.3847, 0.8897]], "relaxed_in": "r²SCAN+rVV10", "starting_structure": "a measured one from the Crystallography Open Database"}, "values": {"electron_mass_mₑ": 2.3, "electron_masses_by_direction_mₑ": {"along c": 1.5, "along b": 2.4, "along a": 4.3}, "electron_density_of_states_mass_mₑ": 2.5, "effective_density_of_conduction_states_at_300_K_per_cm3": 1e+20, "conduction_bottom_at": "Γ", "distance_to_the_next_conduction_band_eV": 0.12, "hole_mass_mₑ": 1.9, "hole_masses_by_direction_mₑ": {"along c": 1.6, "along a": 2.1, "along b": 2.2}, "hole_density_of_states_mass_mₑ": 1.9, "effective_density_of_valence_states_at_300_K_per_cm3": 6.4e+19, "valence_top_at": "zone-boundary point k = (0, 1, 0)", "distance_to_the_next_valence_band_eV": 0.79}, "ground_state": {"method": "r²SCAN+rVV10", "program": "dft", "energy_above_hull_meV_per_atom": 0, "magnetic_order": "none"}, "notes_on_the_results": {"notes": ["The remaining notes are on the crystal's structure and ground state.", "Its volume ends 7% smaller than in the measured structure from which it began. The calculation leaves out thermal and zero-point expansion."]}, "run_times": {"this_property": ["r²SCAN+rVV10 single point with band energies (8 atoms, 96 k-points, bands at 93 k-points): 12 s on 4 vCPUs (AMD EPYC).", "r²SCAN+rVV10 single point with band energies, 4 runs (8 atoms, 96 k-points): from 5 s to 9 s (both of those: bands at 320 k-points) on 16 vCPUs (AMD EPYC), summing to 27 s.", "BoltzTraP2, band interpolation and Boltzmann transport (8 atoms, 3 bands, 505 irreducible k-points): 7 s on 4 vCPUs (AMD EPYC).", "Together these used 8.5 vCPU-minutes."]}}